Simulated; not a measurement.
{"formula": "YAu4Ga2Al", "space_group": "R-3m", "property": "relaxed structure and formation energy", "method": {"name": "r²SCAN", "program": "our DFT code", "known_error": "On alloys and other crystals with few anions or none in our tests, it missed measured formation enthalpies by 0.05 eV per atom and volumes by 1.5% on average. Its competing phases and elements may have used any of our builds. Put on one zero, their energies agreed within 0.13 meV per atom in nine of ten, but about one magnetic run in fifty ended in another state."}, "notes": ["A learned potential took the relaxation's first steps, and DFT finished it. No distortion of lower symmetry was looked for, except any that an order of spins or orbitals brings, so the crystal may be unstable against one.", "The values with spin–orbit coupling rest on a further run, with no atom moved. All the others leave it out. In our tests on six compounds, our DFT code and VASP differed by 0.01 eV per atom on average in the coupling's effect on the formation energy.", "The hull is built from a list of measured and predicted phases of these elements, in the same method. Most of those were relaxed by a learned potential and then loosely by DFT, which in a few left the potential's cell as it was.", "In our tests the cohesive energies of 22 transition metals missed by 0.4 eV per atom on average, and a compound carries its elements' errors in proportion.", "The states at the Fermi level are averaged over about 0.1 eV.", "A label such as Au1 counts that element's sites, in the structure's order.", "The formation energy is relative to hcp Y (ferromagnetic in r²SCAN, unlike the real metal; the moments lower that metal by about 40 meV per Y atom), fcc Au, α-Ga and fcc Al.", "Our list of phases has no other structure of this formula, so none was compared."], "structure": {"cell": {"a": 4.432, "c": 26.17}, "sites": [["Y", "3a", 0, 0, 0], ["Au", "6c", 0, 0, 0.1368], ["Au", "6c", 0, 0, 0.3987], ["Ga", "6c", 0, 0, 0.2587], ["Al", "3b", 0, 0, 0.5]], "relaxed_in": "r²SCAN", "before_relaxation": {"source": "a calculated one from the Alexandria database", "space_group": "R-3m", "cell": {"a": 4.476, "c": 26.343}, "sites": [["Y", "3a", 0, 0, 0], ["Au", "6c", 0, 0, 0.1359], ["Au", "6c", 0, 0, 0.3972], ["Ga", "6c", 0, 0, 0.2576], ["Al", "3b", 0, 0, 0.5]]}}, "values": {"formation_energy_eV_per_atom": -0.485, "energy_above_hull_meV_per_atom": 77, "cohesive_energy_eV_per_atom": 3.87, "band_gap_eV": 0.0, "states_at_fermi_level_per_eV_per_atom": 0.33, "unenhanced_sommerfeld_coefficient_mJ_per_K2_per_mol_of_atoms": 0.78, "density_g_per_cm3": 11.68, "volume_Å3_per_atom": 18.55, "magnetic_order": "none", "formation_energy_with_spin_orbit_eV_per_atom": -0.503, "band_gap_with_spin_orbit_eV": 0.0, "states_at_fermi_level_with_spin_orbit_per_eV_per_atom": 0.33, "dimensions_of_bonding": 3, "is_polar": false, "nearest_neighbours_Å": {"Au–Ga": 2.57, "Au–Al": 2.65, "Y–Au": 3.08}, "neighbours": {"Y": "8 Au (6 at 3.08 and 2 at 3.58 Å) and 6 Ga at 3.22 Å", "Au1": "3 Al at 2.68 Å, 6 Au (3 at 3.00 and 3 at 3.17 Å), 4 Ga (3 at 3.03 and 1 at 3.19 Å) and 1 Y at 3.58 Å", "Au2": "3 Ga at 2.57 Å, 1 Al at 2.65 Å, 3 Y at 3.08 Å and 3 Au at 3.17 Å", "Ga": "7 Au (3 at 2.57, 3 at 3.03 and 1 at 3.19 Å) and 3 Y at 3.22 Å", "Al": "8 Au (2 at 2.65 and 6 at 2.68 Å) [cube]"}, "shortest_distances_of_other_pairs_Å": {"Ga–Al": 3.51}, "lowest_mixture_of_other_formulas": [{"formula": "Y2Au9Al3", "space_group": "C2/c", "share_of_atoms": 0.477, "formation_energy_eV_per_atom": -0.651, "structure_is_from": "Alexandria"}, {"formula": "YAu2Ga2", "space_group": "P4/nmm", "share_of_atoms": 0.284, "formation_energy_eV_per_atom": -0.667, "structure_is_from": "OQMD"}, {"formula": "AuGa2", "space_group": "Fm-3m", "share_of_atoms": 0.171, "formation_energy_eV_per_atom": -0.225, "structure_is_from": "the Materials Project"}, {"formula": "AuGaAl", "space_group": "P4/nmm", "share_of_atoms": 0.068, "formation_energy_eV_per_atom": -0.355, "structure_is_from": "OQMD"}], "energy_above_that_mixture_meV_per_atom": 77}, "notes_on_the_results": {"notes": ["No lower state came from starting with parallel spins."]}, "run_times": {"relaxation_and_ground_state": ["The learned potential PET-MAD, first guess at the structure, which DFT may not use (8 atoms): 16 s on 4 vCPUs (AMD EPYC).", "Our DFT code, r²SCAN single point, 5 runs (8 atoms): from 9 s (64 k-points, spin-polarised) to 21 s (722 k-points) on 4 vCPUs (AMD EPYC), summing to 66 s.", "Our DFT code, r²SCAN relaxation (8 atoms, 338 k-points, 5 steps): 11 s on 16 vCPUs (AMD EPYC).", "Our DFT code, r²SCAN single point with band energies (8 atoms, 392 k-points, bands at 156 k-points): 10 s on 16 vCPUs (AMD EPYC).", "Our DFT code, r²SCAN single point with density of states (8 atoms, 196 k-points, 1,568-point k-mesh for the density of states): 20 s on 4 vCPUs (AMD EPYC).", "Our DFT code, r²SCAN+SOC single point with density of states (8 atoms, 196 k-points, 1,568-point k-mesh for the density of states): 21 s on 16 vCPUs (AMD EPYC).", "Together these used 18 vCPU-minutes."]}}